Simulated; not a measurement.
{"formula": "Ca2CoVO6", "space_group": "P2_1/m", "property": "Bader charges", "method": {"name": "r²SCAN+U (U = 2.3 eV on Co and 1 eV on V), with Bader's analysis of the density", "program": "our DFT code", "known_error": "In our tests on over 100 crystals, our DFT code's and VASP's mean charges of an element differed by 0.01 e in the median, and by about 0.3 e at most, in perchlorates, where our DFT code's match a calculation with all the electrons."}, "notes": ["A Bader charge is not an oxidation state: in a salt it's usually smaller, and in an alloy it also counts how the atoms share the space.", "Our own script averages the atoms' charges, and gives any maximum of the density on a bond between two like atoms of a non-metal or metalloid to those atoms.", "The remaining notes are on the crystal's structure and ground state.", "In our tests on oxides, the gap in r²SCAN with a U missed measured ones by 0.5 eV on average, and was about as often too wide as too narrow.", "r²SCAN+U can choose the wrong magnetic order, or give one to a crystal that really has none."], "structure": {"cell": {"a": 5.341, "b": 7.397, "c": 5.45, "beta": 90.12}, "sites": [["Ca", "2e", 0.0107, 0.25, 0.4508], ["Ca", "2e", 0.4915, 0.25, 0.955], ["Co", "2a", 0, 0, 0], ["V", "2d", 0.5, 0, 0.5], ["O", "2e", 0.5793, 0.25, 0.5199], ["O", "2e", 0.9288, 0.25, 0.0133], ["O", "4f", 0.2223, 0.0391, 0.6972], ["O", "4f", 0.3047, 0.0414, 0.2227]], "relaxed_in": "r²SCAN+U (U = 2.3 eV on Co and 1 eV on V)", "starting_structure": "a calculated one from the Open Quantum Materials Database"}, "values": {"mean_charges_e": {"Ca": 1.61, "Co": 1.74, "V": 2.38, "O": -1.22}, "mean_basin_volumes_Å3": {"Ca": 11.1, "Co": 7.5, "V": 6.1, "O": 12.0}}, "ground_state": {"method": "r²SCAN+U", "program": "our DFT code", "energy_above_hull_meV_per_atom": 88, "magnetic_order": "antiferromagnetic", "kind_of_order_is_decided_in_this_method": false}, "run_times": {"this_property": ["Our DFT code, r²SCAN+U single point with Bader charges (40 atoms, 105 k-points, spin-polarised): 72 s on 16 vCPUs (AMD EPYC)."]}}